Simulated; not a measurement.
{"formula": "Tb2PtAl6Si4", "space_group": "R-3m", "property": "electron–phonon coupling and superconductivity", "method": {"name": "Harmonic phonons and their coupling to the electrons by linear response in r²SCAN, without spin–orbit coupling, and then the isotropic Eliashberg equations, with an assumed μ* of 0.13, the conventional value (arXiv:cond-mat/9604124), which we take at the phonons' root mean square energy", "program": "our DFT code", "known_error": "In our tests on 39 superconductors it gave 0.3 to 5.5 times the measured transition temperature, and typically 1.3 times, on 20 its λ was typically 1.5 times the value inferred from experiment, and a few metals that hardly superconduct, or don't, got transitions of up to 12 K, but no crystal in those tests has 4f moments."}, "notes": ["The mesh of phonons stands for a supercell 17 Å wide. The electrons' smearing of 0.4 eV, with which the phonons were calculated, can hide a weak charge-density wave. For the sums over the Fermi surface, the phonons and their coupling were interpolated onto a much denser mesh.", "With an eighth of the points on the mesh for the Fermi surface, λ comes out within 1%. The full mesh's density of states is within 3% of the converged one. The phonons' own mesh wasn't refined. At q = (0, 0, 1.5) and q = (0.5, 0, 0.5) in the reciprocal axes of the cell that is given, where a distortion would double the primitive cell, the phonons are merely interpolated, so an instability there could be missed.", "The 4f moments of Tb, which would break the pairs and could remove any transition, are left out. Spin–orbit coupling is left out, which may matter with Pt.", "A transition temperature of zero means that none was found down to 0.1 K.", "The remaining notes are on the crystal's structure and ground state.", "Tb is calculated as trivalent, with its 4f electrons held in the core, so their moment and levels are left out. Its PAW file is pslibrary's, regenerated with an added f projector that was set by agreement with VASP.", "The ground state's values with spin–orbit coupling are our DFT code's without it, plus the changes that VASP finds in r²SCAN, since our DFT code can't add it with our PAW files that hold 4f electrons in the core."], "structure": {"cell": {"a": 4.15, "c": 50.931}, "sites": [["Tb", "6c", 0, 0, 0.4336], ["Pt", "3a", 0, 0, 0], ["Al", "6c", 0, 0, 0.0496], ["Al", "6c", 0, 0, 0.1848], ["Al", "6c", 0, 0, 0.3183], ["Si", "6c", 0, 0, 0.1352], ["Si", "6c", 0, 0, 0.2665]], "relaxed_in": "r²SCAN", "starting_structure": "a measured one from the Crystallography Open Database"}, "values": {"electron_phonon_coupling_lambda": 0.23, "lambda_by_the_element_that_moves": {"Tb": 0.05, "Pt": 0.02, "Al": 0.1, "Si": 0.06}, "three_lowest_branches_share_of_lambda_percent": 11, "most_strongly_coupled_share_of_the_zone_that_gives_half_of_lambda_percent": 39, "superconducting_temperature_without_4f_moments_K": 0.0, "superconducting_temperature_at_other_mu_star_without_4f_moments_K": {"0.10": 0, "0.16": 0}, "superconducting_temperature_anisotropic_without_4f_moments_K": 0.0, "sommerfeld_coefficient_with_phonon_enhancement_mJ_per_K2_per_mol_of_formula_units": 8.1, "states_of_both_spins_at_fermi_level_per_eV_per_atom": 0.21, "plasma_energy_eV": 4.0, "root_mean_square_fermi_speed_1e6_m_per_s": 0.75, "coupling_weighted_logarithmic_mean_phonon_energy_meV": 22, "coupling_weighted_root_mean_square_phonon_energy_meV": 29, "lambda_times_mean_square_phonon_energy_meV2": 200, "phonon_energy_below_which_half_of_lambda_lies_meV": 23, "highest_phonon_energy_meV": 49}, "ground_state": {"method": "r²SCAN", "program": "our DFT code", "energy_above_hull_meV_per_atom": 0, "magnetic_order_without_4f_moments": "none"}, "run_times": {"this_property": ["Our DFT code, r²SCAN single point, 2 runs (13 atoms): 6 s (49 k-points) and 17 s (361 k-points) on 4 vCPUs (AMD EPYC).", "Our DFT code, r²SCAN relaxation (13 atoms, 196 k-points, 4 steps): 7 s on 16 vCPUs (AMD EPYC).", "Our DFT code, r²SCAN DFPT electron–phonon coupling with its ground state, Boltzmann resistivity and Eliashberg equations (13 atoms, 128 k-points, 16-point q-mesh, 3,456-point fine k- and q-mesh): 26 min on 60 vCPUs (Intel Xeon).", "Together these used 26 vCPU-hours."]}}